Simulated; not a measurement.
{"formula": "RbKMnO4", "space_group": "Pnma", "property": "band gap", "method": {"name": "HSE06, without phonons or spin–orbit coupling", "program": "dft", "known_error": "In our tests on 44 magnetic insulators of 3d metals, HSE06 missed the measured gap, mostly an edge of absorption, by 0.7 eV on average, and was usually too wide."}, "notes": ["HSE06 can hold up moments and open a false gap in a compound that is really a metal, as many with one d electron or a mixed valence are.", "The remaining notes are on the crystal's structure and ground state.", "r²SCAN+U can choose the wrong magnetic order, or give one to a crystal that really has none."], "caution": "The crystal's structure or ground state is in some doubt; see the notes after the results.", "structure": {"cell": {"a": 7.835, "b": 5.927, "c": 10.382}, "sites": [["Rb", "4c", 0.1585, 0.25, 0.0873], ["K", "4c", 0.4914, 0.25, 0.8033], ["Mn", "4c", 0.2254, 0.25, 0.4189], ["O", "4c", 0.0173, 0.25, 0.4212], ["O", "4c", 0.2968, 0.25, 0.5681], ["O", "8d", 0.2025, 0.5256, 0.844]], "relaxed_in": "r²SCAN+U (U = 1.7 eV on Mn)", "starting_structure": "a guess, made by putting other elements into another crystal's structure, and relaxing or resizing it with learned potentials"}, "values": {"band_gap_eV": 1.86, "gap_type": "direct", "valence_top_at": "Γ", "conduction_bottom_at": "Γ", "least_direct_gap_eV": 1.86, "sizes_of_the_largest_moments_within_atomic_spheres_μB": {"Mn": 0.81}}, "ground_state": {"method": "r²SCAN+U", "program": "dft", "energy_above_hull_meV_per_atom": 0, "band_gap_eV": 0.3, "magnetic_order": "ferromagnetic", "kind_of_order_is_decided_in_this_method": false}, "notes_on_the_results": {"notes": ["Both edges belong to the majority spin.", "The remaining notes are on the crystal's structure and ground state.", "The magnetic order is undecided, since the lowest states are too close to rank with confidence.", "The gap depends on the order: in r²SCAN+U and on the same k-points, another state, with opposed spins and no net moment, has a gap that is 0.17 eV wider."]}, "run_times": {"this_property": ["HSE06 single point with band energies (28 atoms, 18 k-points, bands at 6 k-points, spin-polarised): 97 s on 16 vCPUs (Intel Xeon)."]}}